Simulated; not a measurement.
{"formula": "Ca2PaScBi4", "space_group": "P2/m", "property": "band gap", "method": {"name": "HSE06, without phonons or spin–orbit coupling, but for the values that name the coupling", "program": "dft", "known_error": "In our three tests on gaps that end in an empty f level, HSE06 without spin–orbit coupling lay 0 to 1.1 eV above the measured optical gap."}, "notes": ["The change that spin–orbit coupling makes to the gap is from HSE06 made self-consistent with it.", "The remaining notes are on the crystal's structure and ground state.", "Few compounds of Pa have been made, so a missing competing phase is likelier than usual.", "The ground state's two gaps alone don't show whether spin–orbit coupling has inverted the bands."], "caution": "Some of these results are doubtful; see the notes after them.", "structure": {"cell": {"a": 7.615, "b": 4.474, "c": 7.803, "beta": 109.24}, "sites": [["Ca", "1a", 0, 0, 0], ["Ca", "1e", 0.5, 0.5, 0], ["Pa", "1f", 0, 0.5, 0.5], ["Sc", "1g", 0.5, 0, 0.5], ["Bi", "2m", 0.2497, 0, 0.7342], ["Bi", "2n", 0.2602, 0.5, 0.2704]], "relaxed_in": "r²SCAN+rVV10", "starting_structure": "a calculated one from the Alexandria database"}, "values": {"band_gap_eV": 0.38, "gap_type": "direct", "valence_top_at": "Γ", "conduction_bottom_at": "Γ", "least_direct_gap_eV": 0.38, "band_gap_with_spin_orbit_eV": 0.0}, "ground_state": {"method": "r²SCAN+rVV10", "program": "dft", "energy_above_hull_meV_per_atom": 14, "band_gap_eV": 0.4, "band_gap_with_spin_orbit_eV": 0.1, "magnetic_order": "none"}, "notes_on_the_results": {"notes": ["With the coupling, any gap is under 0.05 eV."]}, "run_times": {"this_property": ["HSE06 single point with band energies, 3 runs (8 atoms): from 24 s (16 k-points, bands at 2 k-points) to 3.4 min (54 k-points, bands at 8 k-points) on 16 vCPUs, summing to 6.0 min.", "HSE06+SOC single point (8 atoms, 45 k-points): 4.3 min on 16 vCPUs (AMD EPYC).", "Together these used 2.7 vCPU-hours."]}}